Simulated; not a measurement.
{"property": "binding energies and charge levels of a defect pair", "host": "germanium", "formula": "Ge", "space_group": "Fd-3m", "defect": "B on a site of Ge next to In on a site of Ge", "symbol": "B_Ge–In_Ge", "method": "The defects' values and the gaps are calculated by DFT, and not measured. The main ones are the hybrid HSE06's, with r²SCAN's beside them where those were obtained. The program is the DFT code, a plane-wave PAW code, at 420 eV, with one mean-value k-point in each supercell. In every functional the cell is held at r²SCAN's lattice, and the host's sites and the distances between them are r²SCAN's. At each charge r²SCAN relaxed many starts in the small cell (sites, bonds made or broken, spins and random moves), and the best of those in the main cell. HSE06 then relaxed the best few at the charges that might be stable, with further starts where a carrier might settle on one atom. In the main cell the lowest states' energies add r²SCAN's change from that k-point to a 2×2×2 mesh. Charged cells have Kumagai and Oba's correction (Phys. Rev. B 89, 195205), by our own code, with the static permittivity. Band edges are the perfect crystal's in the same functional, a hybrid's from a coarse mesh plus r²SCAN's change to a fine one, and they aren't shifted to the measured gap. As a check of the size, r²SCAN's lowest structures were relaxed again in the large cell. There is no spin–orbit coupling, dispersion term or vibrational energy. Each run's spin is collinear and fixed. Open shells with no net spin were tried only on dangling bonds in a covalent crystal, or where some moments had turned over by themselves. Holes on separate anions were mostly tried only with parallel spins, so their net spin is undecided.", "known_error": "Against 60 measured levels of pairs, most of them in Si and none a deep one in an oxide, this method's HSE06 missed by 0.09 eV on average and by at most 0.42, so close levels or spins may be in the wrong order, and 14 of the 60 came out metastable or at or beyond a band's edge. Against 18 measured binding energies HSE06 missed by 0.21 eV on average and by at most 0.74, nearly always binding too strongly. Other functionals' values weren't checked against measurements. Levels in wide-gap oxides and nitrides are probably less sure, since they move with the share of exact exchange. The large cell moved about 95% of r²SCAN's levels and bindings by 0.09 eV or less, though it tends to move a layered host's further. Searching 61 defects again, with three times the random moves, found a lower state in HSE06 for 5 of them, by 0.2 to 0.5 eV, and at 7 of 183 stable charges.", "definitions": "The two parts are nearest neighbours of their kinds of site, and an interstitial lies beside its partner or on an atom beside it. A binding energy is the separate parts' energy less the pair's, so it's positive where they attract. At a fixed charge the parts share it in the cheapest way that their counted states allow, which may leave a hole (h⁺) or an electron (e⁻) to the crystal. At a given Fermi level each has its own stable charge, and electrons come and go at that level. A neutral defect is the lowest of its neutral state and its charged ones with their carriers given to the crystal, at the band's edge or self-trapped. Each charge has the lowest sites, shape and spin that were found for it, so a level may join states on unlike sites. Levels are thermodynamic. Stable charges, structures and unlabelled values are HSE06's. A level at or just beyond an edge is of a localised state, and may lie inside the real gap, above all where HSE06's is too narrow. Another functional's values are for the same charges, from its own valence band, and may lie outside its own gap. They're left out where no such state was obtained in it, or its lowest isn't counted. A state isn't counted if a carrier has over 30% of its weight spread on the far half of the atoms, so shallow, hydrogen-like levels are missing, and such a donor or acceptor shows as charged across the gap. Nor is one in which the host breaks down at an extreme charge, by joining its anions with more holes than the parts bring or by further atoms leaving their sites, though most that have a milder charge's shape do count, as do most pairs with v_O at +2. Such states weren't searched in full. A state's energy is its cell's less the perfect cell's, with its electrons exchanged at the valence band's top and no reservoir for its atoms. Its nearest atoms are in Å from its middle. An atom's moment is the spin in its share of the cell, which can be a neighbour's dangling bond's. A small v is a vacancy.", "notes_with_values_in_HSE06_unless_they_name_another_method": [], "band_gap_eV": {"HSE06": 0.75, "r2SCAN": 0.35}, "binding_energies": {"at_fixed_charge": [{"reaction": "B_Ge(-1) + In_Ge(-1) → B_Ge–In_Ge(-2)", "binding_eV": {"HSE06": -0.15, "r2SCAN": -0.13, "r2SCAN_in_the_large_cell": -0.14}}], "by_fermi_level_in_HSE06": [{"fermi_level": "the valence band's top", "reaction": "B_Ge(-1) + In_Ge(-1) → B_Ge–In_Ge(-2)", "binding_eV": {"HSE06": -0.15}}, {"fermi_level": "mid-gap", "reaction": "B_Ge(-1) + In_Ge(-1) → B_Ge–In_Ge(-2)", "binding_eV": {"HSE06": -0.15}}, {"fermi_level": "the conduction band's bottom", "reaction": "B_Ge(-1) + In_Ge(-1) → B_Ge–In_Ge(-2)", "binding_eV": {"HSE06": -0.15}}], "between_neutral_defects_in_HSE06": {"binding_eV": {"HSE06": -0.15}, "with_their_carriers_in_the_crystal": ["B_Ge–In_Ge(-2)", "B_Ge(-1)", "In_Ge(-1)"]}, "further_apart_in_r2SCAN": {"charge": -2, "about": "Some pairings beyond nearest neighbours, on the nearest pair's kinds of site, each relaxed once at its spin, with no search. A negative energy means that it's bound more strongly.", "pairings": [{"sites_apart_Å": 4.01, "energy_above_the_nearest_pair_eV": {"r2SCAN": 0.03}}, {"sites_apart_Å": 4.71, "energy_above_the_nearest_pair_eV": {"r2SCAN": 0.07}}, {"sites_apart_Å": 5.68, "energy_above_the_nearest_pair_eV": {"r2SCAN": 0.02}}]}}, "stable_charges_in_HSE06": [-2], "charge_transition_levels": [], "parts_alone": {"B_Ge": {"stable_charges_in_HSE06": [-1], "charge_transition_levels": []}, "In_Ge": {"stable_charges_in_HSE06": [-1], "charge_transition_levels": []}}, "states": [{"method": "HSE06, with r²SCAN's change to the finer mesh in its energy", "charge": -2, "stable_for_fermi_levels_eV": [0.0, 0.75], "net_spin_μB": 0, "structure": "One In lies 0.38 Å from a 4-fold site of Ge, with 1 B at 2.29 Å and 3 Ge at 2.61 Å. One B lies on a 4-fold site of Ge, with 3 Ge at 2.10 Å and 1 In at 2.29 Å. Those two atoms are 2.29 Å apart.", "energy_eV": {"HSE06": 2836.171}, "of_which_Kumagai_Oba_correction_eV": 0.314, "nearest_atoms": ["In 0.66 0.66 -0.66", "B -0.66 -0.66 0.66", "Ge -1.81 -1.81 -0.68", "Ge -1.81 0.68 1.81", "Ge 0.68 -1.81 1.81", "Ge 2.29 2.29 0.56", "Ge 2.29 -0.56 -2.29", "Ge -0.56 2.29 -2.29"]}], "search": {"charges_tried": [-4, -3, -2, -1, 0], "r2SCAN_relaxations_in_the_small_cell": 219, "r2SCAN_relaxations_in_the_main_cell": 5, "HSE06_relaxations": 1}, "host_crystal": {"lattice": "relaxed in r²SCAN", "primitive_cell_Å": ["0.0000 2.8377 -2.8377", "-2.8373 -2.8377 0.0000", "0.0000 2.8377 2.8377"], "atoms_Å": ["Ge -2.1280 0.7094 -2.1283", "Ge -0.7093 2.1283 2.1283"], "static_permittivity_in_r2SCAN_xx_yy_zz": [17.6, 17.6, 17.6], "supercells": {"small": {"atoms": 64, "nearest_image_Å": 11.3}, "main": {"atoms": 216, "nearest_image_Å": 17.0, "matrix": [[3, 6, 3], [3, 0, 3], [3, 0, -3]], "k_point": [0.23, -0.23, -0.25]}, "large": {"atoms": 440, "nearest_image_Å": 23.7}}}, "run_times": ["search of many r²SCAN relaxations, four at a time, in the small cell, 9 runs (64 atoms): 558 to 2,326 s each on 16 vCPUs (AMD EPYC, Intel Xeon).", "r²SCAN relaxation, in the main cell: 79 s on 32 vCPUs (AMD EPYC).", "r²SCAN relaxation, in the main cell, 8 runs: 7 to 11 s each on one H100.", "HSE06 band edges, in the primitive cell (2 atoms): 10 s on 32 vCPUs (AMD EPYC).", "r²SCAN band edges, in the primitive cell, 2 runs (2 atoms): 6 to 20 s each on 32 vCPUs (AMD EPYC).", "HSE06 relaxation, in the main cell, 2 runs: 16 to 19 s each on one H100.", "r²SCAN single point, in the main cell on 2×2×2 k-points: 239 s on 32 vCPUs (AMD EPYC).", "r²SCAN single point, in the main cell on 2×2×2 k-points, 5 runs: 11 s each on one H100.", "r²SCAN single point, in the main cell: 5 s on one H100.", "r²SCAN relaxation, in the large cell, 2 runs: 14 to 19 s each on one H100."]}